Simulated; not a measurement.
{"material": "amorphous Hf₇₁La₂₃Al₆ oxynitride with 36% N", "family": "amorphous high-κ oxides", "design": {"base": "Hf", "second": "Al", "second_percent": 6, "third": "La", "third_percent": 23, "fourth": null, "fourth_percent": 0, "nitrogen": 36}, "nominal_atomic_percent": {"Al": 2.33, "Hf": 27.6, "La": 8.94, "N": 22.0, "O": 39.12}, "method": "One cell of this glass, which learned potentials quenched from the melt and DFT then relaxed. One cell's values scatter about the glass's. Springs kept the hot anions from pairing. So fast a quench leaves more disorder than a real glass has, and the composition may really crystallise or unmix. VASP then calculated the cells in r²SCAN+rVV10 at one k-point, without spin. A learned potential proposes how the ions follow a strain or a field, and directions in which it slides are pinned. That can leave one cell's modulus a fifth too high. The moduli are Voigt's averages, an upper bound. Neighbours are counted within 1.32 times the cation's usual distance to its three nearest anions, and their means are over the cations. The mean bond length averages each kind of bond's median. The formation energy is from the elements' crystals and molecules, with no correction. The electrons' responses are plain r²SCAN's. The spectrum is of independent electrons on a finer mesh, with the empty bands raised by HSE06's shift. Tauc's line is fitted where α is 30,000 to 200,000 per cm, and no gap is given where it ends well below the cells' lowest transitions. The index is at 633 nm, from ε∞ in a finite field, with that spectrum's dispersion.", "check_against_measurements": {"summary": "Against measurements on dense films and bulk glasses of oxides and oxynitrides, this method's mean error, and its root-mean-square error in a change, were: density 1% low and 5% (45 cases); Young's modulus 18% low and 21% (29 cases); index 1% high and 3% (34 cases); dielectric constant κ 3% low and 37% (76 cases); Tauc gap 13% low and 23% (31 cases, and 1 with no value). Over amorphous materials of all sorts, they were 1% high and 2% for 50 bond lengths, and 1% high and 13% for 53 coordination numbers. No formation energy or thermal conductivity was compared.", "properties": {"density": {"bar": "met", "least_change_taken_as_resolved": "12%"}, "Young's modulus": {"bar": "missed, with an error in a change of 21% (23% among films), against a bar of 11% and 64% for predicting no change", "least_change_taken_as_resolved": "26%"}, "refractive index": {"bar": "missed, with an error in a change of 4.1% among films, against a bar of 3.5% and 19% for predicting no change", "least_change_taken_as_resolved": "7%"}, "dielectric constant κ": {"bar": "missed, with an error in a change of 37% (45% among films), against a bar of 15% and 90% for predicting no change", "least_change_taken_as_resolved": "57%"}, "Tauc gap": {"bar": "missed, with an error in a change of 23%, against a bar of 9% and 39% for predicting no change", "least_change_taken_as_resolved": "26%"}, "mean bond length": {"bar": "missed, with an error in a change of 2.7% among films, against a bar of 2% and 22% for predicting no change", "least_change_taken_as_resolved": "4%"}, "mean coordination number": {"bar": "missed, with an error in a change of 13% (15% among films), against a bar of 10% and 69% for predicting no change", "least_change_taken_as_resolved": "17%"}}}, "atoms_in_the_cell": {"Al": 3, "Hf": 27, "La": 9, "N": 22, "O": 39}, "density_g_per_cm3": 8.426, "youngs_modulus_gpa": 126.281, "mean_coordination": 5.795, "mean_bond_length_angstrom": 2.204, "formation_energy_ev_per_atom": -2.928, "static_dielectric_constant": 22.356, "refractive_index": 2.305, "tauc_gap_ev": 3.526, "bulk_modulus_gpa": 119.513, "shear_modulus_gpa": 47.693, "electronic_dielectric_constant": 5.036, "hse06_gap_between_levels_at_gamma_ev": 3.7, "failures": [], "structure_from_the_learned_potential": {"cubic_cell_side_angstrom": 11.198, "positions_angstrom": {"Al": [[7.667, 9.753, 1.163], [5.543, 0.739, 1.382], [6.54, 6.402, 1.546]], "Hf": [[7.363, 1.151, 9.927], [4.833, 8.766, 1.227], [1.135, 8.037, 4.153], [3.957, 5.62, 7.261], [3.006, 6.989, 10.18], [4.542, 2.735, 3.561], [6.557, 6.549, 9.45], [2.75, 9.058, 7.107], [4.352, 7.854, 4.153], [8.565, 0.222, 6.861], [1.096, 9.25, 0.387], [10.014, 11.172, 3.319], [6.558, 11.031, 4.196], [6.661, 8.37, 6.269], [1.346, 5.069, 4.556], [1.784, 3.806, 10.115], [3.353, 0.524, 8.663], [7.723, 3.99, 7.995], [9.355, 2.837, 5.563], [2.769, 0.867, 0.475], [0.031, 10.293, 6.387], [3.332, 5.374, 2.339], [9.05, 4.953, 10.85], [0.502, 6.192, 0.615], [7.932, 2.528, 2.078], [5.579, 1.606, 6.604], [5.643, 9.643, 9.545]], "La": [[9.187, 9.017, 9.526], [11.129, 0.935, 9.481], [2.589, 11.147, 3.696], [6.971, 5.208, 4.915], [10.005, 6.792, 6.749], [1.516, 2.31, 6.345], [5.137, 3.778, 10.899], [9.27, 7.403, 2.969], [0.14, 2.983, 2.169]], "N": [[2.708, 5.372, 0.37], [6.615, 1.97, 0.469], [11.059, 6.622, 4.618], [8.536, 0.338, 4.614], [1.031, 7.56, 10.341], [2.744, 3.694, 3.643], [8.911, 4.582, 6.509], [7.406, 10.338, 10.64], [10.454, 1.15, 6.545], [11.154, 4.613, 10.609], [1.751, 10.955, 7.356], [3.903, 1.315, 2.103], [7.588, 2.191, 6.99], [4.274, 10.015, 8.098], [2.659, 6.646, 3.933], [9.547, 9.557, 7.231], [5.876, 5.026, 8.239], [8.108, 7.289, 5.524], [6.841, 5.478, 11.173], [5.11, 6.969, 5.962], [5.076, 7.847, 10.326], [4.885, 6.913, 2.294]], "O": [[2.381, 4.79, 6.319], [0.551, 8.104, 2.067], [9.138, 3.908, 1.341], [7.577, 5.912, 2.856], [0.871, 8.372, 6.452], [6.943, 8.435, 8.401], [8.356, 3.172, 9.726], [1.226, 2.203, 0.226], [8.954, 0.408, 8.918], [4.654, 10.77, 0.067], [6.086, 9.075, 4.426], [8.553, 6.082, 9.059], [3.717, 1.931, 7.27], [1.191, 2.664, 8.57], [2.036, 10.931, 10.108], [9.087, 9.708, 2.2], [7.054, 8.107, 1.23], [2.974, 9.137, 5.134], [4.778, 0.785, 4.86], [3.111, 7.279, 8.067], [11.184, 3.585, 4.971], [5.73, 0.953, 8.816], [3.486, 2.145, 10.18], [0.117, 9.879, 4.35], [3.201, 4.974, 9.107], [0.865, 5.19, 2.407], [3.865, 9.428, 2.832], [6.371, 1.586, 3.05], [6.31, 10.455, 2.096], [9.443, 1.296, 1.871], [8.328, 3.315, 3.938], [3.0, 8.477, 0.487], [0.432, 1.2, 3.633], [10.695, 10.156, 10.728], [5.369, 3.305, 5.408], [5.072, 4.141, 2.204], [6.613, 10.797, 6.351], [9.692, 6.629, 0.668], [1.598, 10.844, 1.609]]}}, "structure_relaxed_by_dft": {"cubic_cell_side_angstrom": 11.176, "positions_angstrom": {"Al": [[7.645, 9.726, 1.17], [5.52, 0.746, 1.386], [6.523, 6.376, 1.55]], "Hf": [[7.323, 1.143, 9.915], [4.836, 8.747, 1.211], [1.149, 8.027, 4.095], [3.965, 5.568, 7.248], [3.012, 6.984, 10.144], [4.528, 2.74, 3.568], [6.563, 6.533, 9.419], [2.76, 8.996, 7.069], [4.352, 7.843, 4.129], [8.538, 0.21, 6.862], [1.117, 9.276, 0.343], [10.004, 11.159, 3.291], [6.543, 11.018, 4.17], [6.659, 8.383, 6.242], [1.335, 5.061, 4.566], [1.781, 3.788, 10.098], [3.32, 0.499, 8.65], [7.742, 3.969, 7.996], [9.345, 2.8, 5.538], [2.767, 0.858, 0.487], [0.037, 10.252, 6.366], [3.306, 5.359, 2.338], [9.058, 4.938, 10.841], [0.507, 6.221, 0.628], [7.91, 2.545, 2.065], [5.554, 1.599, 6.602], [5.631, 9.626, 9.51]], "La": [[9.181, 8.984, 9.533], [11.068, 0.961, 9.455], [2.582, 11.132, 3.707], [6.96, 5.184, 4.916], [9.986, 6.792, 6.734], [1.516, 2.307, 6.327], [5.105, 3.798, 10.862], [9.222, 7.401, 2.993], [0.143, 3.005, 2.155]], "N": [[2.712, 5.373, 0.351], [6.583, 1.985, 0.461], [11.033, 6.622, 4.581], [8.523, 0.346, 4.603], [1.026, 7.568, 10.293], [2.712, 3.669, 3.64], [8.92, 4.556, 6.491], [7.368, 10.316, 10.628], [10.425, 1.122, 6.552], [11.142, 4.598, 10.636], [1.755, 10.932, 7.331], [3.885, 1.308, 2.118], [7.565, 2.173, 7.0], [4.25, 9.984, 8.07], [2.665, 6.628, 3.938], [9.535, 9.518, 7.237], [5.892, 4.994, 8.223], [8.098, 7.269, 5.501], [6.83, 5.46, 11.146], [5.112, 6.98, 5.969], [5.08, 7.824, 10.296], [4.871, 6.897, 2.284]], "O": [[2.355, 4.764, 6.326], [0.576, 8.088, 2.037], [9.14, 3.927, 1.379], [7.568, 5.877, 2.852], [0.883, 8.349, 6.443], [6.923, 8.424, 8.373], [8.391, 3.144, 9.73], [1.205, 2.195, 0.226], [8.914, 0.388, 8.911], [4.623, 10.779, 0.054], [6.102, 9.049, 4.386], [8.551, 6.051, 9.041], [3.699, 1.921, 7.266], [1.162, 2.693, 8.543], [2.015, 10.873, 10.114], [9.063, 9.689, 2.202], [7.041, 8.079, 1.232], [2.965, 9.119, 5.1], [4.767, 0.795, 4.851], [3.12, 7.233, 8.045], [11.148, 3.584, 4.952], [5.702, 0.927, 8.795], [3.453, 2.156, 10.172], [0.111, 9.854, 4.324], [3.234, 4.94, 9.092], [0.913, 5.207, 2.402], [3.852, 9.409, 2.813], [6.351, 1.579, 3.027], [6.281, 10.433, 2.082], [9.421, 1.308, 1.855], [8.276, 3.282, 3.946], [3.011, 8.489, 0.447], [0.425, 1.215, 3.657], [10.659, 10.16, 10.709], [5.341, 3.323, 5.422], [5.056, 4.146, 2.219], [6.598, 10.767, 6.324], [9.674, 6.632, 0.659], [1.579, 10.837, 1.631]]}}, "run_times": ["melt and quench on the learned potential PET-MAD-S 1.6 (with VASP's single points, to correct its pressure), 6 runs (98 to 103 atoms): 3,793 to 6,126 s each on 4 vCPUs (AMD EPYC, Intel Xeon).", "r²SCAN+rVV10 relaxation in VASP, 6 runs (98 to 103 atoms): 527 to 1,661 s each on 16 vCPUs (AMD EPYC, Intel Xeon).", "r²SCAN response to a field in VASP, 4 runs (98 to 103 atoms): 1,988 to 3,196 s each on 16 vCPUs (AMD EPYC, Intel Xeon).", "r²SCAN+rVV10 force constants in VASP, 4 runs (98 to 103 atoms): 660 to 1,588 s each on 16 vCPUs (AMD EPYC).", "r²SCAN+rVV10 elastic constants in VASP, 6 runs (98 to 103 atoms): 1,283 to 2,270 s each on 16 vCPUs (AMD EPYC, Intel Xeon).", "HSE06 levels in VASP, 4 runs (98 to 103 atoms): 335 to 883 s each on 16 vCPUs (AMD EPYC, Intel Xeon).", "r²SCAN optical spectrum in VASP, 4 runs (98 to 103 atoms): 786 to 1,703 s each on 16 vCPUs (AMD EPYC, Intel Xeon).", "r²SCAN response to a field in VASP (again, by damped steps, as the Born charges had missed their sum rule) (103 atoms): 3,430 s on 16 vCPUs (AMD EPYC)."]}